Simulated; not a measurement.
{"formula": "La3CoSb", "space_group": "Pm-3m", "property": "a calculation that gave no result", "of": {"calculation": "the spins' linear response", "settings": {"transition": "Néel", "functional": "r2SCAN"}}, "method": {"name": "the spins' linear response, for the crystal as relaxed in r²SCAN+rVV10", "program": "dft"}, "notes": ["The remaining notes are on the crystal's structure and ground state.", "r²SCAN puts the magnetic metals Cr, Fe and Co too low in energy beside many of their compounds, so one that has been made can seem unstable, most of all where that element is among its competing phases."], "caution": "The crystal's structure or ground state is in some doubt; see the notes after the results.", "structure": {"cell": {"a": 5.24}, "sites": [["La", "3c", 0, 0.5, 0.5], ["Co", "1b", 0.5, 0.5, 0.5], ["Sb", "1a", 0, 0, 0]], "relaxed_in": "r²SCAN+rVV10", "starting_structure": "a calculated one from the Alexandria database"}, "ground_state": {"method": "r²SCAN+rVV10", "program": "dft", "energy_above_hull_meV_per_atom": 106, "magnetic_order": "antiferromagnetic"}, "notes_on_the_results": {"notes": ["The calculation in r²SCAN gave no ordering temperature. In this calculation the moments die, so there is nothing to couple.", "The remaining notes are on the crystal's structure and ground state.", "Another structure of this formula, one from Alexandria in space group Pnma, lies 95 meV per atom below the crystal.", "DFT often gives a metal weak moments that the real one lacks, so this one's may not be real."]}, "run_times": {"this_calculation": ["r²SCAN single point (10 atoms, 4×4×4 k-mesh, spin-polarised, light settings): 16 s on 4 vCPUs (Intel Xeon)."]}}